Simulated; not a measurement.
{"stack_from_the_bottom_up": "Ru(0001) | about 7.5 H atoms per nm² | Ru(0001)", "subject": "The electrical resistance and the adhesion of a join that holds foreign atoms, such as an etch, a precursor or the air leaves, as at the floor of a via in a chip's wiring.", "series": ["Conductors on both sides of about 7.5 H atoms per nm² (what changes is the conductor)", "H between two crystals of Ru(0001) (what changes is its amount)", "About 7.5 foreign atoms per nm² between two crystals of Ru(0001) (what changes is their element)"], "method": {"structure": "Plane-wave PAW r²SCAN in our DFT code, at 0 K, with a smooth cutoff centred on 510 eV and no spin–orbit coupling. The slab has 94 atoms and 57 Å², with vacuum beyond it and a dipole correction. Its crystals share one plane lattice, at which each bulk was relaxed along the normal. Each lead's outer planes keep that bulk's spacing, and the upper ones move as one block. The rest was relaxed with 12 k-points in the plane and 0.2 eV of Gaussian smearing, without spin.", "search": "The learned potentials PET-MAD-XS and PET-MAD proposed forms, in 1,035 relaxations and short anneals. Those varied each crystal's translation and twin, the foreign atoms' places, and the number of each lead's atoms at its face (by whole formula units), which come from or go to its bulk. 4 of 4 independent searches ended within 0.01 J/m² of PET-MAD's lowest. r²SCAN relaxed 12 forms, and the lowest that kept both leads' crystals whole is given. The faces, their orientation and the repeat were chosen, and the foreign atoms were kept at the join and from forming a gas's molecules, so their loss wasn't tried.", "resistance": "Landauer transmission at zero bias between two semi-infinite perfect crystals, from plane-wave PAW DFT in our DFT code, in r²SCAN, PBEsol and LAK (the meta-GGA of Lebeda, Aschebrock and Kümmel), all on one structure. The junction's potential comes from a slab of 193 atoms, with about 15 Å or more of each crystal, k-points that span 38 Å or more, a Gaussian smearing of 0.1 eV and no search for lower electronic states. Each crystal's potential comes from a bulk run of its own. The plane waves fade out smoothly around 510 eV in r²SCAN, 480 eV in PBEsol and 570 eV in LAK. The conductance per area, G, is averaged over the electrons' energies at 300 K, with the atoms at rest, and is summed over 650 inequivalent k-points in r²SCAN, which the program refined. With G₁ and G₂ the perfect crystals' ballistic conductances, the specific resistance is 1/G − (1/G₁ + 1/G₂)/2, a formula that takes the arriving electrons' directions to be randomised. 1 fΩ m² is 10⁻¹⁵ Ω m².", "adhesion": "The work of separation is the least that was found for a cut at the join, with the foreign atoms free to take any place on either face, so a fast crack may need more. The leads' atoms only relax after each such move, though that can rebuild a face. None comes from or goes to the bulk on parting, so the faces keep any vacancies of the join. The potentials relaxed 688 partings, and r²SCAN their best 6. Those came from two independent searches, whose works differed by 0.02 J/m² (0.4%). They tried other places for the foreign atoms only in cuts that ran among them or within about a plane of the nearest, though then from any depth, and only relaxed the other cuts. Each half keeps the stack's plane lattice, and was shaken and relaxed by r²SCAN, with no other search for reconstructions. The energies are single points with 28 k-points and 0.15 eV of smearing, extrapolated to none, each with a search for lower electronic states, which tries other magnetic orders in r²SCAN only. PBEsol and RPBE use r²SCAN's structures, scaled evenly to their own mean volume of the two leads."}, "checks_and_errors": {"resistance": "This method missed its lab check. On sharp joins of 27 pairs of elemental metals, the main method differed from the resistances measured in cold, mostly sputtered multilayers by a factor of 1.8 on average, with 16 too high, and several off by over threefold. A magnet counted by a quarter of the sum of its two spins' resistances. Without the 4 pairs that mix most in those samples the mean factor was 1.6. Where two pairs' measurements differ by over 75%, it ordered them rightly 83% of the time. Through a layer of h-BN it was many orders of magnitude under the one measurement, whose transferred sheet may not have been in clean contact. We found no usable measurement for a conducting liner, a residue or a compound's join. As a second code, SIESTA with TBtrans repeated 88 of our smaller junctions in PBEsol, on the same structures and by the same formula. Of those, 53 had a liner or residue, and 81 were drawn at random. It gave no result on 2 more. It hadn't finished 2 more. Our DFT code's whole resistance differed from SIESTA's by a median 1.9%, and by at most 17%.", "adhesion": "Works of adhesion missed our lab check, on 12 similar pairs, nearly all with Cu. Clean cells at 0 K differed from the measurements, most of which were made hot, by 99% of their size on average (10 too high).", "our_tests_of_these_stacks": "In 12 stacks, longer leads with refined k-points moved the resistance by under 4%, but by 9% through graphene. In eight, denser k-points moved the work by under 1%. The structure is far less sure. Nearly tied forms have differed twofold in resistance. In ten such joins a repeat of 1.6 to 2 times the area, with nearly the same amount, changed the resistance by a median 11% and by up to 33%. It changed the work by a median 11% and by up to 43%, except that the weakest join's doubled. Those changes include any misses of the searches. In 12 drawn at random, a search of twice the effort from another seed ended over 0.01 J/m² lower twice and higher twice, by up to 0.09 J/m² (about 4% of a typical work). ", "limits": "A join with foreign atoms is in the lowest form that was found with the conductors' faces free to rearrange, and not as a process would leave it. Leads of one conductor are aligned or twinned, so their clean join has no ordinary grain boundary and little or no resistance, whereas two conductors' has its own. The repeat is too small for wide islands. Semilocal functionals can make an oxide or a halide conduct too well."}, "layers_in_r²SCAN": {"lower Ru": {"crystal": "hcp", "surface_cells": 9, "principal_strains_in_the_plane_percent": [0.0, 0.0], "strain_along_the_normal_percent": 0.0}, "H": {"atoms": {"H": 4}, "atoms_per_nm2": 7.0, "range_of_their_heights_A": 4.33}, "upper Ru": {"crystal": "hcp", "surface_cells": 9, "principal_strains_in_the_plane_percent": [0.0, 0.0], "strain_along_the_normal_percent": 0.0, "least_angle_between_its_closest_rows_and_those_of_the_crystal_below_deg": 0}, "the_conductor's_atoms_at_the_join_beyond_two_perfect_faces": 0}, "resistance": {"by_method": {"r²SCAN": {"specific_resistance_fOhm_m2": 0.0736, "conductance_per_fOhm_m2": 1.496, "perfect_crystal's_ballistic_conductance_per_fOhm_m2": 1.68, "percent_of_channels_reflected": 11.0, "program's_estimate_of_the_k_sum's_error_in_the_conductance_percent": 0.6}, "PBEsol": {"specific_resistance_fOhm_m2": 0.0732, "conductance_per_fOhm_m2": 1.489, "perfect_crystal's_ballistic_conductance_per_fOhm_m2": 1.67, "percent_of_channels_reflected": 10.9, "program's_estimate_of_the_k_sum's_error_in_the_conductance_percent": 0.5}, "LAK": {"specific_resistance_fOhm_m2": 0.0755, "conductance_per_fOhm_m2": 1.5, "perfect_crystal's_ballistic_conductance_per_fOhm_m2": 1.69, "percent_of_channels_reflected": 11.3, "program's_estimate_of_the_k_sum's_error_in_the_conductance_percent": 0.7}}, "range_across_methods_as_percent_of_their_mean": 3.2, "what_it_adds_to_a_via_of_10_by_10_nm_in_r²SCAN_ohm": 0.736}, "adhesion": {"the weakest cut": {"work_of_separation_J_m2": {"r²SCAN": 4.59, "PBEsol": 5.02, "RPBE": 3.83}, "H_atoms_on_each_half": {"lower": 2, "upper": 2}, "outer_layers_of_each_relaxed_half_ending_at_its_face": {"lower": "9 Ru / 9 Ru / 2 H", "upper": "9 Ru / 9 Ru / 2 H"}, "work_functions_of_the_parted_faces_in_r²SCAN_eV": {"lower half": 5.07, "upper half": 5.04}}}, "other_low_forms": [{"r²SCAN_energy_over_the_given_form_J_m2": 0.004, "r²SCAN_specific_resistance_fOhm_m2": 0.0677}, {"r²SCAN_energy_over_the_given_form_J_m2": 0.004, "r²SCAN_specific_resistance_fOhm_m2": 0.0692}], "with_copper_for_comparison": {"Cu(111) | about 7.5 H atoms per nm² | Cu(111)": {"specific_resistance_fOhm_m2": {"r²SCAN": 0.146, "PBEsol": 0.135, "LAK": 0.157}, "work_of_separation_J_m2": {"r²SCAN": 2.2, "PBEsol": 2.46, "RPBE": 1.49}}}, "bonds_and_charges_in_r²SCAN": {"H": {"its_atoms": {"H": {"atoms": 4, "mean_bader_charge_e": -0.23}}, "their_neighbours": {"H-H": {"shortest_A": 2.7}, "H-Ru": {"shortest_A": 1.92, "within_2.11_A": {"for_each_atom": 6.0, "mean_A": 1.94}}}, "the_leads'_atoms_within_its_range_of_heights": {"Ru": {"atoms": 18, "mean_bader_charge_e": 0.03}}, "the_leads'_atoms_that_it_touches_beyond_that_range": {"Ru": {"atoms": 9, "mean_bader_charge_e": 0.03}}}, "the leads' deeper relaxed planes": {"lower Ru": {"Ru": {"atoms": 15, "mean_bader_charge_e": 0.0}}, "upper Ru": {"Ru": {"atoms": 12, "mean_bader_charge_e": 0.01}}}, "net_bader_charge_e_per_nm2": {"H": -1.6}}, "notes": ["From the bottom up, the repeat's layers of atoms around the H are 9 Ru / 9 Ru / 1 H / 9 Ru / 9 Ru / 3 H / 9 Ru / 9 Ru, with 2.1, 1.1, 1.1, 2.1, 1.1, 1.1 and 2.1 Å between their mean heights. The plane there that the fewest bonds between the leads' atoms cross has 98% as many as in the lower crystal, counting a bond as fading from 2.72 to 3.04 Å."], "structure": {"about": "The relaxed slab. Its first 18 atoms and its next 18 are perfect crystal, which the lower and the upper lead continue.", "cell_A": [[8.113, 0.0, 0.0], [-4.0565, 7.0261, 0.0], [0.0, 0.0, 33.0]], "atoms_A": [["Ru", 0.0, 0.0, 8.631], ["Ru", -1.352, 2.342, 8.631], ["Ru", -2.704, 4.684, 8.631], ["Ru", 2.704, 0.0, 8.631], ["Ru", 1.352, 2.342, 8.631], ["Ru", 0.0, 4.684, 8.631], ["Ru", 5.409, 0.0, 8.631], ["Ru", 4.057, 2.342, 8.631], ["Ru", 2.704, 4.684, 8.631], ["Ru", -2.704, 6.245, 6.5], ["Ru", 0.0, 1.561, 6.5], ["Ru", -1.352, 3.903, 6.5], ["Ru", 0.0, 6.245, 6.5], ["Ru", 2.704, 1.561, 6.5], ["Ru", 1.352, 3.903, 6.5], ["Ru", 2.704, 6.245, 6.5], ["Ru", 5.409, 1.561, 6.5], ["Ru", 4.057, 3.903, 6.5], ["Ru", -2.705, 6.247, 23.623], ["Ru", -0.001, 1.562, 23.623], ["Ru", -1.353, 3.904, 23.623], ["Ru", -0.001, 6.247, 23.623], ["Ru", 2.703, 1.562, 23.623], ["Ru", 1.351, 3.904, 23.623], ["Ru", 2.703, 6.247, 23.623], ["Ru", 5.408, 1.562, 23.623], ["Ru", 4.056, 3.904, 23.623], ["Ru", -0.001, 0.001, 25.754], ["Ru", -1.353, 2.343, 25.754], ["Ru", -2.705, 4.685, 25.754], ["Ru", 2.703, 0.001, 25.754], ["Ru", 1.351, 2.343, 25.754], ["Ru", -0.001, 4.685, 25.754], ["Ru", 5.408, 0.001, 25.754], ["Ru", 4.056, 2.343, 25.754], ["Ru", 2.703, 4.685, 25.754], ["Ru", -2.711, 6.237, 15.042], ["Ru", 0.004, 1.563, 15.039], ["Ru", -1.354, 3.903, 15.039], ["Ru", -0.008, 6.211, 15.055], ["Ru", 2.674, 1.577, 15.063], ["Ru", 1.351, 3.896, 15.04], ["Ru", 2.718, 6.236, 15.037], ["Ru", 5.434, 1.584, 15.055], ["Ru", 4.058, 3.91, 15.041], ["Ru", 0.001, 0.0, 12.902], ["Ru", -1.344, 2.347, 12.9], ["Ru", -2.706, 4.685, 12.903], ["Ru", -1.38, 7.011, 12.878], ["Ru", 1.345, 2.346, 12.9], ["Ru", -0.001, 4.675, 12.9], ["Ru", 1.378, 7.011, 12.879], ["Ru", 4.056, 2.373, 12.878], ["Ru", 2.706, 4.684, 12.903], ["Ru", -2.707, 6.244, 10.747], ["Ru", 0.0, 1.562, 10.748], ["Ru", -1.351, 3.902, 10.749], ["Ru", 0.0, 6.239, 10.749], ["Ru", 2.699, 1.564, 10.747], ["Ru", 1.351, 3.902, 10.748], ["Ru", 2.707, 6.243, 10.749], ["Ru", 5.413, 1.564, 10.748], ["Ru", 4.056, 3.906, 10.747], ["Ru", -4.026, 7.016, 17.161], ["Ru", -1.344, 2.377, 17.164], ["Ru", -2.706, 4.686, 17.189], ["Ru", -1.388, 7.014, 17.165], ["Ru", 1.349, 2.346, 17.18], ["Ru", -0.025, 4.661, 17.164], ["Ru", 5.412, -0.002, 17.124], ["Ru", 4.05, 2.38, 17.165], ["Ru", 2.729, 4.665, 17.162], ["Ru", -2.705, 6.239, 19.343], ["Ru", 0.024, 1.576, 19.362], ["Ru", -1.36, 3.908, 19.344], ["Ru", -0.034, 6.227, 19.39], ["Ru", 2.678, 1.576, 19.361], ["Ru", 1.352, 3.875, 19.362], ["Ru", 2.737, 6.227, 19.391], ["Ru", 5.408, 1.6, 19.391], ["Ru", 4.062, 3.908, 19.343], ["Ru", 0.006, -0.002, 21.508], ["Ru", -1.351, 2.35, 21.507], ["Ru", -2.706, 4.685, 21.503], ["Ru", 2.696, -0.002, 21.507], ["Ru", 1.351, 2.343, 21.508], ["Ru", -0.007, 4.68, 21.507], ["Ru", 5.408, 0.001, 21.51], ["Ru", 4.054, 2.35, 21.507], ["Ru", 2.709, 4.68, 21.508], ["H", 6.759, 0.781, 18.281], ["H", 4.057, 0.781, 18.274], ["H", 4.055, 0.782, 13.956], ["H", 1.352, 5.465, 18.282]]}, "run_times": ["r²SCAN relaxation of a bulk crystal, in our DFT code (2 atoms): 8 s on 8 vCPUs (AMD EPYC).", "r²SCAN relaxation of the bulk crystals on their common plane lattice, in our DFT code (2 atoms): 16 s on 8 vCPUs (AMD EPYC).", "search for the stack's forms with the learned potentials PET-MAD-XS and PET-MAD, 4 runs (94 atoms): 917 to 1,241 s each on 16 vCPUs (AMD EPYC).", "r²SCAN relaxation of the stack, in our DFT code, 12 runs (94 atoms): 226 to 530 s each on 16 vCPUs (AMD EPYC).", "r²SCAN single point, in our DFT code, 4 runs (56 to 94 atoms): 24 to 47 s each on one H200.", "search for the weakest cut with the learned potentials PET-MAD-XS and PET-MAD, 2 runs (94 atoms): 86 to 128 s each on 16 vCPUs (AMD EPYC).", "r²SCAN relaxation of one of the parted halves, in our DFT code, 8 runs (47 to 56 atoms): 8 to 9 s each on one H200.", "r²SCAN relaxation of one of the parted halves, in our DFT code, 4 runs (38 atoms): 30 to 66 s each on 16 vCPUs (AMD EPYC).", "r²SCAN single point, in our DFT code (38 atoms): 488 s on 16 vCPUs (AMD EPYC).", "PBEsol relaxation of a bulk crystal, in our DFT code (2 atoms): 10 s on 8 vCPUs (AMD EPYC).", "PBEsol single point, in our DFT code (38 atoms): 178 s on 16 vCPUs (AMD EPYC).", "RPBE relaxation of a bulk crystal, in our DFT code (2 atoms): 10 s on 8 vCPUs (AMD EPYC).", "RPBE single point, in our DFT code (38 atoms): 144 s on 16 vCPUs (AMD EPYC).", "PBEsol single point, in our DFT code, 2 runs (56 to 94 atoms): 15 to 22 s each on one H200.", "RPBE single point, in our DFT code, 2 runs (56 to 94 atoms): 15 to 24 s each on one H200.", "r²SCAN transmission in our DFT code, 5 runs (193 atoms): 101 to 400 s each on one H200.", "PBEsol transmission in our DFT code, 2 runs (193 atoms): 95 to 344 s each on one H200.", "LAK transmission in our DFT code, 2 runs (193 atoms): 118 to 394 s each on one H200.", "r²SCAN transmission in our DFT code (193 atoms): 5,002 s on one H100."]}